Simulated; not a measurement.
{"formula": "Li2Mn2As2H", "space_group": "I4/mmm", "property": "Bader charges", "method": {"name": "r²SCAN, with Bader's analysis of the density", "program": "our DFT code", "known_error": "In our tests on over 100 crystals, our DFT code's and VASP's mean charges of an element differed by 0.01 e in the median, and by about 0.3 e at most, in perchlorates, where our DFT code's match a calculation with all the electrons."}, "notes": ["A Bader charge is not an oxidation state: in a salt it's usually smaller, and in an alloy it also counts how the atoms share the space.", "Our own script averages the atoms' charges, and gives any maximum of the density on a bond between two like atoms of a non-metal or metalloid to those atoms.", "Electrons between the atoms, as in an electride, count as an atom's unless the density has a maximum there.", "The remaining notes are on the crystal's structure and ground state.", "r²SCAN can give a metal moments that are too large, or that the real one lacks, and can choose the wrong order."], "structure": {"cell": {"a": 3.897, "c": 13.417}, "sites": [["Li", "4e", 0, 0, 0.1754], ["Mn", "4c", 0, 0.5, 0], ["As", "4e", 0, 0, 0.3732], ["H", "2a", 0, 0, 0]], "relaxed_in": "r²SCAN", "starting_structure": "a calculated one from the Alexandria database"}, "values": {"mean_charges_e": {"Li": 0.89, "Mn": 0.77, "As": -1.37, "H": -0.57}, "mean_basin_volumes_Å3": {"Li": 3.8, "Mn": 11.6, "As": 32.4, "H": 6.2}}, "ground_state": {"method": "r²SCAN", "program": "our DFT code", "energy_above_hull_meV_per_atom": 62, "magnetic_order": "antiferromagnetic"}, "run_times": {"this_property": ["Our DFT code, r²SCAN single point with Bader charges (7 atoms, 1,024 k-points, spin-polarised): 20 s on 16 vCPUs (Intel Xeon)."]}}